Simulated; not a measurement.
{"formula": "Ga2TeSeS", "space_group": "Cc", "property": "orbital make-up of the electronic states", "method": {"name": "r²SCAN+rVV10, with Löwdin's projections of the states", "program": "our DFT code", "known_error": "In our tests on 61 crystals, our DFT code and VASP agreed within 0.05 eV on a centre and 1 point on a share nine times in ten, but another choice of orbitals often changes a share by 10 to 60% of itself, and typically moves a centre by 0.1 eV, or by 0.3 for an early metal's d and 0.7 for a metal's p."}, "notes": ["Our DFT code projects the states on free atoms' orbitals, made orthogonal by Löwdin's method, and our own script averages over energy, so counts and shares are approximate.", "A shell's centre is the mean energy of the middle 80% of its filled states, over all its element's atoms, and its marks are the means around their 10% and 90% points. Its count includes its share of the bonds, so a formally empty shell has one too.", "Energies are from the valence-band top, and states are counted down to −17 eV. A shell may have gaps between its marks, so its centre is a mean and needn't be a level. Weight in a distant band can pull a mark far out, and the centre too.", "The shares of the highest filled and the lowest empty state are means over any states that are degenerate with them. Those within 0.3 eV can differ, since a flatter band nearby can outweigh that state.", "The rest of the states lies in shells that aren't named, such as most elements' outer s, or in no orbital, as between the atoms.", "These states are calculated without spin–orbit coupling, which would split Se 4p and Te 5p.", "The remaining notes are on the crystal's structure and ground state.", "Without spin–orbit coupling, a narrow gap in r²SCAN+rVV10 of a compound of Sb, Te, Hg or Tl can be too wide as well as too narrow."], "structure": {"cell": {"a": 11.77, "b": 7.037, "c": 7.201, "beta": 120.04}, "sites": [["Ga", "4a", 0, 0.0655, 0], ["Ga", "4a", 0.1703, 0.4133, 0.4928], ["Te", "4a", 0.2201, 0.1005, 0.6913], ["Se", "4a", 0.0339, 0.4071, 0.103], ["S", "4a", 0.3707, 0.427, 0.126]], "relaxed_in": "r²SCAN+rVV10", "starting_structure": "a calculated one from the Open Quantum Materials Database"}, "values": {"filled_shells": {"Ga 4s": {"electrons_per_atom": 1.1, "centre_eV": -7.91, "lower_mark_eV": -13.9, "upper_mark_eV": -4.3}, "Ga 4p": {"electrons_per_atom": 1.7, "centre_eV": null, "lower_mark_eV": null, "upper_mark_eV": -2.2}, "Te 5s": {"electrons_per_atom": 1.7, "centre_eV": -10.79, "lower_mark_eV": -11.7, "upper_mark_eV": -5.1}, "Te 5p": {"electrons_per_atom": 4.3, "centre_eV": -2.32, "lower_mark_eV": -5.4, "upper_mark_eV": -0.5}, "Se 4p": {"electrons_per_atom": 4.4, "centre_eV": -3.65, "lower_mark_eV": -6.8, "upper_mark_eV": -1.7}, "S 3p": {"electrons_per_atom": 4.5, "centre_eV": -4.17, "lower_mark_eV": -7.3, "upper_mark_eV": -2.1}}, "shares_within_0.3_eV_of_the_valence_band_top_percent": {"Te 5p": 77, "Se 4p": 7, "Ga 4p": 6, "S 3p": 4, "Ga 4s": 2, "Te 5s": 1, "the rest": 3}, "shares_within_0.3_eV_of_the_conduction_band_bottom_percent": {"Ga 4s": 42, "Te 5p": 15, "Se 4p": 9, "Ga 4p": 9, "S 3p": 8, "Te 5s": 1, "the rest": 16}, "shares_of_the_highest_filled_state_percent": {"Te 5p": 77, "Se 4p": 9, "S 3p": 5, "Ga 4p": 3, "Ga 4s": 2, "Te 5s": 1, "the rest": 3}, "shares_of_the_lowest_empty_state_percent": {"Ga 4s": 45, "Te 5p": 12, "Ga 4p": 9, "Se 4p": 8, "S 3p": 6, "Te 5s": 1, "the rest": 18}}, "ground_state": {"method": "r²SCAN+rVV10", "program": "our DFT code", "energy_above_hull_meV_per_atom": 54, "magnetic_order": "none"}, "notes_on_the_results": {"notes": ["Part of Ga 4p lies far down, among the s bands, which pull its lower mark down to −13.9 eV, and can pull its centre too, which comes out at −6.22 eV, so neither is given as a value."]}, "run_times": {"this_property": ["Our DFT code, r²SCAN+rVV10 single point with density of states (10 atoms, 5×5×5 k-mesh, 900-point k-mesh for the density of states): 68 s on 16 vCPUs (Intel Xeon)."]}}